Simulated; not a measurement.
{"formula": "Rb2CdCl2F2", "space_group": "I4/mmm", "property": "phonon spectrum", "method": {"name": "harmonic phonons by finite displacements in r²SCAN+rVV10", "program": "The DFT code for the forces and phonopy 4.13 for the interpolation, with our own scripts for the force constants and sums", "known_error": "In our tests of r²SCAN on insulators without moments, the highest optical frequency at Γ, without any longitudinal shift, was typically 1.3% from the measured one (91 crystals) and the entropy at 298 K 1.2% (62), with nine in ten within about 6 and 4%, but one soft polar mode was 30% too low."}, "notes": ["The force constants are from frozen waves at 10 distinct wavevectors, on a superlattice that is at least 12 Å across.", "The LO–TO splitting is from Born charges and ε∞ found by perturbation theory with r²SCAN.", "The optical frequencies at Γ are without the shift of the longitudinal modes.", "The sums over the modes are given whether or not the crystal survives to each temperature, and leave out anharmonicity and thermal expansion.", "An instability between the calculated wavevectors could be missed, as could a weak one to a uniform strain.", "The Debye temperature is that of a Debye spectrum with the same mean frequency, and can lie far from the usual one, which rests on the sound waves.", "The dispersion's lines are in the reciprocal axes of the conventional cell, and run from Γ up to the wave that doubles the primitive cell. A point with * is interpolated, which is least sure for the lowest branches, and can make a real mode imaginary. At ζ = 0 the longitudinal modes have their shift for that direction.", "Wavevectors q are in the reciprocal axes of the conventional cell.", "The remaining notes are on the crystal's structure and ground state.", "The gap of a halide in r²SCAN+rVV10 is typically 25 to 35% too narrow, by our tests."], "structure": {"cell": {"a": 4.553, "c": 15.599}, "sites": [["Rb", "4e", 0, 0, 0.3742], ["Cd", "2a", 0, 0, 0], ["Cl", "4e", 0, 0, 0.1636], ["F", "4c", 0, 0.5, 0]], "relaxed_in": "r²SCAN+rVV10", "starting_structure": "a calculated one, made by putting other elements into a structure from the Materials Project or the Crystallography Open Database and relaxing it with the learned potential PET-OMat"}, "values": {"has_imaginary_modes": false, "highest_frequency_cm-1": 400, "optical_frequencies_at_gamma_cm-1": [57, 57, 86, 86, 90, 95, 132, 132, 141, 141, 143, 143, 152, 193, 222, 241, 336, 336], "highest_longitudinal_frequency_at_gamma_cm-1": 374, "frequencies_at_zone_boundary_cm-1": {"q = (0, 0, 1)": [19, 19, 54, 54, 62, 78, 86, 87, 87, 134, 134, 138, 138, 144, 144, 152, 227, 231, 269, 336, 336], "q = (1/2, 1/2, 0)": [58, 62, 63, 68, 71, 82, 88, 94, 126, 128, 141, 145, 163, 163, 173, 174, 179, 197, 238, 270, 400], "q = (1/2, 0, 1/2)": [63, 65, 78, 81, 84, 85, 99, 105, 112, 127, 127, 129, 136, 139, 168, 181, 193, 196, 243, 335, 364]}, "dispersion_cm-1": {"(ζ, 0, 0)": {"ζ = 0": [0, 0, 0, 57, 57, 86, 87, 90, 95, 132, 133, 141, 141, 143, 152, 193, 195, 222, 241, 336, 374], "ζ = 1/4*": [28, 46, 68, 71, 76, 84, 90, 90, 117, 126, 128, 136, 138, 142, 160, 189, 189, 212, 240, 336, 371], "ζ = 1/2": [57, 76, 76, 78, 84, 85, 99, 105, 113, 127, 127, 129, 136, 139, 168, 184, 186, 202, 243, 335, 364], "ζ = 3/4*": [50, 56, 65, 68, 73, 82, 84, 90, 115, 125, 131, 133, 135, 142, 159, 170, 205, 209, 253, 335, 360], "ζ = 1": [19, 19, 54, 54, 62, 78, 86, 87, 87, 134, 134, 138, 138, 144, 144, 152, 227, 231, 269, 336, 336]}, "(ζ, ζ, 0)": {"ζ = 0": [0, 0, 0, 57, 57, 86, 87, 90, 95, 132, 133, 141, 141, 143, 152, 193, 195, 222, 241, 336, 374], "ζ = 1/8*": [19, 26, 55, 59, 73, 83, 90, 95, 105, 132, 133, 134, 136, 142, 158, 190, 192, 216, 240, 328, 379], "ζ = 1/4": [41, 46, 63, 81, 83, 96, 96, 105, 119, 121, 131, 136, 136, 142, 166, 183, 188, 205, 239, 307, 389], "ζ = 3/8*": [56, 58, 66, 73, 79, 86, 92, 96, 125, 129, 139, 141, 151, 155, 172, 175, 183, 199, 238, 282, 397], "ζ = 1/2": [58, 62, 63, 68, 71, 82, 88, 94, 126, 128, 141, 145, 163, 163, 173, 174, 179, 197, 238, 270, 400]}, "(0, 0, ζ)": {"ζ = 0": [0, 0, 0, 57, 57, 86, 86, 95, 101, 132, 132, 141, 141, 143, 143, 152, 222, 226, 275, 336, 336], "ζ = 1/4*": [7, 7, 20, 57, 57, 86, 86, 92, 101, 133, 133, 140, 140, 143, 143, 152, 223, 226, 274, 336, 336], "ζ = 1/2": [13, 13, 38, 56, 56, 86, 86, 86, 98, 133, 133, 140, 140, 144, 144, 152, 226, 227, 272, 336, 336], "ζ = 3/4*": [17, 17, 54, 54, 54, 80, 87, 87, 91, 134, 134, 139, 139, 144, 144, 152, 227, 230, 270, 336, 336], "ζ = 1": [19, 19, 54, 54, 62, 78, 86, 87, 87, 134, 134, 138, 138, 144, 144, 152, 227, 231, 269, 336, 336]}}, "density_of_states": {"bin_width_cm-1": 20, "percent_of_modes": [0, 2, 6, 15, 14, 6, 17, 8, 7, 9, 3, 1, 4, 0, 1, 1, 2, 0, 2, 2]}, "mean_frequency_cm-1": 146, "mean_frequency_by_element_cm-1": {"Rb": 85, "Cd": 129, "Cl": 151, "F": 211}, "debye_temperature_of_the_mean_frequency_K": 280, "widest_gap_cm-1": 7, "branch_groups": [{"branches": 18, "range_cm-1": [0, 231], "kinetic_energy_percent": {"Rb": 33, "Cl": 29, "F": 23, "Cd": 15}}, {"branches": 3, "range_cm-1": [238, 400], "kinetic_energy_percent": {"F": 62, "Cl": 26, "Cd": 11}}], "zero_point_energy_meV_per_atom": 27.2, "vibrational_free_energy_meV_per_atom": {"50 K": 26, "100 K": 21, "200 K": -2, "298 K": -36, "600 K": -185, "1000 K": -441}, "vibrational_entropy_J_per_K_mol_atoms": {"50 K": 5.2, "100 K": 14.8, "200 K": 28.8, "298 K": 38.0, "600 K": 55.0, "1000 K": 67.6}, "isochoric_heat_capacity_J_per_K_mol_atoms": {"50 K": 9.7, "100 K": 17.5, "200 K": 22.4, "298 K": 23.7, "600 K": 24.6, "1000 K": 24.8}, "isochoric_specific_heat_at_298_K_J_per_g_K": 0.423, "mean_on_site_force_constant_N_per_m": {"Rb": 41, "Cd": 140, "Cl": 55, "F": 60}, "rms_displacement_along_one_axis_at_298_K_Å": {"Rb": 0.134, "Cd": 0.103, "Cl": 0.136, "F": 0.142}, "rms_displacement_along_one_axis_at_0_K_Å": {"Rb": 0.051, "Cd": 0.039, "Cl": 0.062, "F": 0.073}, "rms_displacement_by_axis_at_298_K_Å": {"Rb": {"c": 0.142, "perpendicular to c": 0.13}, "Cd": {"c": 0.116, "perpendicular to c": 0.095}, "Cl": {"c": 0.119, "perpendicular to c": 0.143}, "F": {"c": 0.155, "perpendicular to c": 0.135}}}, "ground_state": {"method": "r²SCAN+rVV10", "program": "dft", "energy_above_hull_meV_per_atom": 0, "magnetic_order": "none"}, "notes_on_the_results": {"notes": ["The zone's boundary is listed only where a wave doubles the cell. The softest mode there has 43% of its kinetic energy on Rb, 30% on Cd, 16% on Cl and 10% on F, and moves the atoms mostly perpendicular to c."]}, "run_times": {"this_property": ["r²SCAN+rVV10 single point, 9 runs (7 atoms, 128 k-points): 12 to 22 s each on 4 vCPUs, summing to 2.7 min.", "r²SCAN+rVV10 single point, 40 runs: from 8 s (14 atoms, 64 k-points) to 33 s (28 atoms, 32 k-points) on 16 vCPUs, summing to 9.7 min.", "r²SCAN DFPT permittivity and Born charges with their ground state (7 atoms, 75 k-points, further k-points of its own for the field's response): 15 s on 4 vCPUs (AMD EPYC).", "phonopy, phonon spectrum and thermal properties from given force constants (7 atoms): 2 s on 4 vCPUs (Intel Xeon).", "phonopy, phonon density of states from given force constants (7 atoms): 2 s on 4 vCPUs (Intel Xeon).", "phonopy, phonon dispersion from given force constants (7 atoms): 2 s on 4 vCPUs (AMD EPYC).", "Together these used 2.8 vCPU-hours."]}}